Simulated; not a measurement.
{"formula": "LaCo5P3", "space_group": "Cmcm", "property": "plasma frequency and Fermi velocity", "method": {"name": "r²SCAN", "program": "The DFT code and BoltzTraP2 26.3.1", "known_error": "In our tests on 28 metals, its plasma frequencies missed the measured ones by 13% in the median and were mostly too high, most of all in the magnets Fe and FeSn, at 1.7 and 2.6 times the measured."}, "notes": ["BoltzTraP2 interpolated the bands from 1085 irreducible k-points. The sums over the Fermi surface are at 300 K, without spin–orbit coupling. The plasma frequency is Drude's, unscreened. All electrons are taken to have one mean free path λ, which isn't calculated. Correlations that make electrons heavier are left out.", "These are the figures of the magnetic order that is given, and can change much with that order.", "The remaining notes are on the crystal's structure and ground state.", "r²SCAN can give a metal moments that are too large, or that the real one lacks, and can choose the wrong order."], "caution": "The crystal's structure or ground state is in some doubt; see the notes after the results.", "structure": {"cell": {"a": 3.623, "b": 11.489, "c": 11.32}, "sites": [["La", "4c", 0, 0.1638, 0.25], ["Co", "4a", 0, 0, 0], ["Co", "8f", 0, 0.1968, 0.5671], ["Co", "8f", 0, 0.45, 0.1479], ["P", "4c", 0, 0.8826, 0.25], ["P", "8f", 0, 0.3817, 0.535]], "relaxed_in": "r²SCAN", "starting_structure": "a calculated one from the Materials Project"}, "values": {"plasma_frequency_eV": 2.11, "rms_fermi_velocity_1e5_m_per_s": 2.32, "resistivity_times_mean_free_path_1e-16_ohm_m2": 28.6, "lowest_plasma_frequency_eV": 1.76, "highest_plasma_frequency_eV": 2.48, "resistivity_times_mean_free_path_along_best_axis_1e-16_ohm_m2": 21.3, "resistivity_times_mean_free_path_along_worst_axis_1e-16_ohm_m2": 35.8, "spin_polarisation_of_current_percent": 66}, "ground_state": {"method": "r²SCAN", "program": "dft", "energy_above_hull_meV_per_atom": 0, "magnetic_order": "ferromagnetic"}, "notes_on_the_results": {"notes": ["The plasma frequency is 2.48 eV along a, 2.05 along c and 1.76 along b, with a root mean square of 2.11.", "The resistivity times λ is 21.3 × 10⁻¹⁶ Ω m² along a, 33.2 along c and 35.8 along b, with a harmonic mean of 28.6.", "The mean plasma frequency is 1.93 eV for the majority spin and 0.87 eV for the minority spin, which add in squares. In these sums the two spins have 0.28 and 0.13 states per eV and atom, with root-mean-square velocities of 2.56 and 1.70 × 10⁵ m/s. With one relaxation time, the current's spin polarisation is 66%, in favour of the majority spin.", "The remaining notes are on the crystal's structure and ground state.", "Learned potentials relaxed some other structures of this formula and put them higher, and DFT didn't calculate them, so one may still be lower."]}, "run_times": {"this_property": ["r²SCAN single point with band energies, 10 runs (18 atoms, 450 k-points, spin-polarised): from 35 s (bands at 68 k-points) to 2.2 min (bands at 362 k-points) on 16 vCPUs (AMD EPYC), summing to 13 min.", "BoltzTraP2, band interpolation and Boltzmann transport, 4 runs (18 atoms): from 4 s (18 bands, 68 irreducible k-points) to 13 s (19 bands, 1,085 irreducible k-points) on 4 vCPUs (AMD EPYC), summing to 27 s.", "Together these used 3.4 vCPU-hours."]}}